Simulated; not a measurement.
{"formula": "Li2CuP4O12", "space_group": "P-1", "property": "band gap", "method": {"name": "HSE06, without phonons or spin–orbit coupling", "program": "dft", "known_error": "In our tests on nine magnetic oxides of copper, HSE06's gap was always wider than the measured one, by 1.4 eV on average."}, "notes": ["The least direct gap is taken within one spin.", "Excitations within a partly filled d shell can absorb light far below this gap.", "Coordinates of k are in the reciprocal axes of the conventional cell.", "The remaining notes are on the crystal's structure and ground state.", "r²SCAN can choose the wrong magnetic order, or give one to a crystal that really has none."], "caution": "The crystal's structure or ground state is in some doubt; see the notes after the results.", "values": {"band_gap_eV": 4.36, "gap_type": "between opposite spins", "valence_top_at": "zone-boundary point k = (0.5, −0.5, 0)", "conduction_bottom_at": "zone-boundary point k = (0.5, 0, −0.5)", "least_direct_gap_eV": 4.71, "least_direct_gap_at": "zone-boundary point k = (0, 0.5, 0)", "sizes_of_the_largest_moments_within_atomic_spheres_μB": {"Cu": 0.78}}, "structure": {"cell": {"a": 5.175, "b": 6.902, "c": 7.05, "alpha": 107.83, "beta": 94.59, "gamma": 107}, "sites": [["Li", "2i", 0.3433, 0.2766, 0.4332], ["Cu", "1a", 0, 0, 0], ["P", "2i", 0.1346, 0.5774, 0.7707], ["P", "2i", 0.3315, 0.7912, 0.207], ["O", "2i", 0.0348, 0.274, 0.2011], ["O", "2i", 0.0586, 0.6612, 0.265], ["O", "2i", 0.2804, 0.9911, 0.1896], ["O", "2i", 0.3017, 0.5623, 0.6102], ["O", "2i", 0.3297, 0.6386, 0.9833], ["O", "2i", 0.4176, 0.178, 0.6583]], "relaxed_in": "r²SCAN", "starting_structure": "a calculated one from the Alexandria database"}, "ground_state": {"method": "r²SCAN", "program": "dft", "energy_above_hull_meV_per_atom": 9, "band_gap_eV": 1.98, "magnetic_order": "ferromagnetic", "kind_of_order_is_decided_in_this_method": false}, "notes_on_the_results": {"notes": ["The valence top is in the majority spin, and the conduction bottom in the other.", "The remaining notes are on the crystal's structure and ground state.", "The magnetic order is undecided, since the lowest states are too close to rank with confidence.", "The gap depends on the order: in r²SCAN and on the same k-points, another state, with opposed spins and no net moment, has a gap that is 0.07 eV wider."]}, "run_times": {"this_property": ["HSE06 single point with band energies (19 atoms, 36 k-points, bands at 6 k-points, spin-polarised): 24 s on 16 vCPUs (AMD EPYC)."]}}